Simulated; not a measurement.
{"film": "CuAl2", "face": "θ-CuAl₂(101)", "precursor": "Cu(hfac)(vtms)", "co_reactants": ["Al(CH3)2Cl", "H2"], "abbreviations": {"vtms": "vinyltrimethylsilane, SiC5H12", "Hhfac": "hexafluoroacetylacetone (enol), C5H2O2F6", "hfac": "hexafluoroacetylacetonate, C5HO2F6"}, "about": "A calculated cycle of thermal atomic layer deposition (ALD), in growth on one face of the film itself, so it says nothing of nucleation on another material. Its values are calculated, and use a measurement only where they say so. The precursor and the process may never have been tried, and volatility wasn't calculated. * marks an adsorbed species, (g) a gas and (s) a solid. Formulas show which atoms are joined, and no multiple bonds.", "caveat": "In rev-vdW-DF2's tests of this slab with Cl, CO and an adatom, a finer k-mesh than the energies' moved an energy of adsorption by up to 0.03 eV (2.5%), a wider cell (where the site was the same) by 0.01 eV (1.1%), and more held layers by 0.11 eV (10.4%), where the percentages are of those energies' mean size. By rev-vdW-DF2's static energies this ending would take up more Al even at the film's Al-poor limit, so a lone fragment here binds to a face that would probably be partly covered. The film is taken to be this form of the crystal, though it may grow in another, or be amorphous.", "series": ["Thermal ALD on θ-CuAl₂(101) with Al(CH3)2Cl and then H2, in which the metal's precursor changes", "Thermal ALD on θ-CuAl₂(101) from Cu(hfac)(vtms), in which the co-reactant changes", "Thermal ALD from Cu(hfac)(vtms) and Al(CH3)2Cl and then H2, in which the film or its face changes"], "conditions": "Cu(hfac)(vtms) at 10 Pa for 2 s, then Al(CH3)2Cl at 100 Pa for 10 s, then H2 at 100 Pa for 10 s, each followed by 5 s in vacuum. Single Al(CH3)2Cl units are in equilibrium with larger molecules, which are taken to land as such units with no barrier.", "method": {"slab": "The slab was cut from the crystal at rev-vdW-DF2's lattice (a = 6.044, c = 4.870 Å), and is 6.3 Å thick, with its lowest 42% of atoms held and Al and Cu outermost. In rev-vdW-DF2 its surface energy is 20% above that of the lowest face that was tried, (001), at chemical potentials midway between those of the film's equilibria with its two neighbouring solids.", "dft": "Plane-wave PAW DFT in our DFT code. Each adsorbed fragment and each step was calculated alone on a slab about 11 to 14 Å wide. Learned potentials proposed poses and paths, and rev-vdW-DF2 gave the structures and the adsorbates' harmonic vibrations. r²SCAN+rVV10, optB88-vdW and RPBE are single points on those. optB88-vdW is close kin to rev-vdW-DF2, so their agreement shows little. RPBE has no dispersion, and can leave a molecule unbound on those structures, which acts as a false barrier to its landing, so its kinetics means little for bulky precursors.", "network": "The steps were listed by rule: the loss of each ligand, the scissions of small fragments, chosen transfers of H and of ligands, and the ways to volatile products. A step outside that list may be faster. A metal complex or silane that any of our cycles doses is taken only in the pose in which it lands, even where a step makes it on the face. Some have a form that is lower by 0.2 to about 2 eV, so such a step can be far too slow. A larger ligand breaks down only by the one or two routes that a rough search with the learned potential PET-MAD found easiest, and takes H in one order. That choice matters: for one Ru precursor, adding other cycles' carbon fragments cut the growth 7 to 600 times, and the precursor's own deposition thousands of times. The co-reactant by itself runs on all this cycle's steps, which depend on the precursor's ligands, so its own deposit, and whether growth counts as self-limited, can differ greatly between cycles on one face.", "rates": "Harmonic transition-state theory, on the adsorbates' own modes less a saddle's lowest, with those under 50 cm⁻¹ raised to that, and ideal gases with their full entropy. There's no tunnelling, and equivalent paths count once. Diffusion and a molecule's landing in its adsorbed state are assumed to have no barrier. An atom joins or leaves a solid, with no barrier, as a bare adatom. On a flat face a lone one usually lies well above the solid, so the last ligand may leave more easily at a real step or island. A metal atom can also do so with one of the face's O, as at a kink, and in a further run with one halogen. Either can give etching, which may or may not be real. Where DFT's layers of a compound film's own elements, or of Al or Zn, gather into islands, atoms also pass straight between those and the solids, which can speed etching as well as growth, though a step's values are a lone adatom's. Other atoms first have to leave theirs.", "simulation": "Our own mean-field rate equations, with 15 sites a nm² and nothing fitted to measurements, ran from the clean face for up to 100 cycles. Residues can go on building up for thousands, so even a growth that isn't marked as still changing may later fall, or stop. By-products never return, one with a metal, Si or B but no C or H leaves no faster than its vapour pressure in that functional allows (where it isn't also a reactant, and the calculated solids and 100 Pa of O2 can make it up; RPBE's is often many powers of ten above the others', and can give false etching), and the face keeps its structure. In a cycle, residues stay on top and block the face, and a solid that their chemical potentials favour is only noted. The precursor was also run by itself, on the steps that all its cycles on this face share, and once more with its metal's carbides, nitrides, oxides and phosphides free to grow and one atomic layer of the film within reach. Any carbon of its own can also become graphite, with no barrier, in a third such run, and in no other. In those three its own O, and its N except on a nitride, are crowded as its other fragments are. No other solid has a surface of its own, so the model can miss the growth of an oxide that ends a real window. The cycles ended sooner only where they repeated exactly, or were very slow to integrate. Any others are marked as still changing if their deposit varied by over 5% plus 0.005 atoms a nm² in the last 30, unless they swing. A swing's mean can depend on the time steps. The metal and each calculated compound of the film's two elements can grow, with no barrier to nucleation or to mixing, though a bare metal atom reaches a compound only through its pure solid, and one atomic layer of the earlier film can react in each cycle, or in the whole of a reactant's run by itself. Many windows rest on that depth. Bare foreign adatoms that are under 1e-20 a site name no solid, unless the face also holds islands of them, or bare carbon chains.", "crowding": "A fragment's binding weakens as in DFT's layers of it, or of one with the same two or more atoms other than H, and steeply beyond the densest, which a small cell can make too sharp for a large ligand. Any other, and NH3, is raised by the layer's spreading pressure times its van der Waals footprint, and if it's volatile by at most its binding. Any attraction in DFT's layers is left out, unless single atoms gather into islands. A gas with a calculated vapour pressure counts as volatile above 1e-4 Pa, a sharp switch that can itself start or stop the growth. Only this cycle's own layers lend their curves, so another cycle on this face may crowd the same fragment differently. A molecule that may lie on top of the layer takes almost no room, so one that evaporates slowly can pile up past a layer. A metal complex's saddle is raised as its reactants are, and any other by the mean of its two sides. There are no hydrogen bonds between unlike species, so NH3 and H2O are hindered too much. In 5678 of our rev-vdW-DF2 calculations of a fragment or a saddle in a layer of another, made after this rule was chosen, the mean rise was 0.52 eV, and 0.80 eV by this rule, whose mean error was 0.50 eV (77% of the rises' mean size). 40% of those layers were of O, CO, Cl or F, and 75% on pure metals. A full layer can jam, since a step's products need their whole size in it, which can give a false lack of growth. Growth can be very sensitive to those sizes: making one residue 7% smaller cut one cycle's a hundredfold, and giving fragments that differ only in H their own sizes, in place of one, moved some onsets by over 200 K, in several functionals alike. The model also assumes that H crowds only H, that bare metal atoms crowd only each other, that a co-reactant's own O, N, halogen, Si, B, Al or Zn species crowd only each other (but for O beside a halide or oxide precursor), and that all the rest crowd each other. In DFT's layers those groups do crowd each other. The assumption stands in for a real layer's defects and for reactions on top of it, so the groups' amounts can add up to more than a real face holds. One further run has a single group. Where a layer was calculated in two cells, and its lone fragment binds more strongly in the wider one than in the narrower, that gain is left out, as is any smaller repulsion."}, "checks_against_measurements": ["This model missed our pass mark against published processes (70% of each outcome right, and temperatures within 50 K, better than guessing their median and 75% in order). So did an earlier version, whose cases guided its changes. It ran at its own doses, on flat faces, and is fitted to no case, but wasn't built blind to any. Growth counted, self-limited or not, at any temperature that the paper tried, unless one foreign solid stayed favoured. The figures are rev-vdW-DF2's. Its new cases are too few for a pass. Of 6 processes that grew the metal, it grew it in 3, but all of those are just old cases with one more dose. In 6 that grew an oxide or a nitride, it grew no metal, but nothing else either. For 7 precursors, its temperatures of decomposition were a mean 219 K from the published ones (42% of the absolute temperature; +162 K with its sign), or 120 K (23%; +40 K) if their carbon can become graphite, against 85 K for guessing their median. Many of the published ones are only upper bounds, and one is disputed. On the old cases, which are no test of the changes, it grew the metal in 19 of the 24 that did (RPBE in 4, and rev-vdW-DF2 in 2 if every adsorbate crowds every other), and wrongly in 3 of the 11 that didn't. It was off by 78 K (16%; +58 K) in 18 lowest reported temperatures of growth, against 47 K for guessing, and by 267 K (50%; +255 K) in 8 of decomposition, or 126 K (24%; +37 K) with graphite, against 86 K. Temperatures outside 50 to 650 °C count as those ends, and without graphite 9 of the 15 precursors didn't decompose below 650 °C. Most of the processes that grew the metal burn the ligands of Ru, Rh or Ir, and none confirms the model's growth from a chloride, or of a silicide or an aluminide.", "The model also missed our pass mark on published processes for Co, Cu, Ni, Pt, W and four nitrides, with no silicide or aluminide among them. They were listed beforehand, but the model was then changed after runs on closely related cycles, and a few weren't calculated. In rev-vdW-DF2 it grew the metal in 13 of 15 that did (7 if every adsorbate crowds every other, and 4 in RPBE), though two of those were only a Cu precursor's own decomposition. The count stayed at 13 until more of nitrogen's steps were added, which made it 14, but that came after these results had been seen, so the gain is no test. It grew the metal in just 2 of 12 more that had been set aside as poorer tests. It grew a conducting nitride in 2 of 10 that did, and only from 450 °C. Of 28 that gave an oxide, another nitride or nothing, it wrongly grew the conductor in 11 (4 with that crowding), and nothing in 14. With O₂ or O₃ as the only co-reactant, all 12 processes of Co, Cu, Ni and W really gave oxides, but it gave the metal in 7. It was off by a mean 122 K (23% of the absolute temperature; +89 K with its sign) in 11 lowest reported temperatures of growth, most of all on the nitrides, against 79 K for guessing their median. In 11 temperatures of decomposition, many only bounds and none on Cu or Ni, it was off by 264 K (51%; +264 K), or 135 K (26%; +84 K) with graphite, against 66 K. Those figures count as 650 °C the 2 that didn't grow below that, and the 7 that didn't decompose (1 with graphite).", "Against the tabulated enthalpies of 26 whole reactions of 12 precursors (halides, carbonyls and RuO₄), for each molecule of precursor, the mean absolute error was 1.57 eV (47% of the mean size) in rev-vdW-DF2, 1.59 (47%) in r²SCAN+rVV10, 1.94 (57%) in optB88-vdW and 1.76 (52%) in RPBE. Every one was too far uphill in every method, so the methods' spread doesn't show this error. VASP repeated three of them in all but RPBE, and was a further 0.05 to 0.36 eV uphill (2% to 13% of the error). In rev-vdW-DF2, 93 differences between them of over 0.3 eV (5.1 on average) were 15% off, and 95% had the right sign. So rev-vdW-DF2 missed our pass mark (0.5 eV and 15%). For 3 that burn two precursors' ligands, the mean absolute error was 5.53 eV (8.9% of the mean size) in rev-vdW-DF2, 4.46 (7.1%) in r²SCAN+rVV10, 5.67 (9.1%) in optB88-vdW and 4.88 (7.8%) in RPBE. So rev-vdW-DF2 missed our pass mark (the same).", "Against 15 barriers of small molecules on Ru, Rh, Ir and NiAl, derived from measurements (three are those of functionals that match molecular beams, one of them RPBE), the mean absolute error was 0.41 eV (46% of the mean size) in rev-vdW-DF2, 0.50 (55%) in r²SCAN+rVV10, 0.35 (39%) in optB88-vdW and 0.16 (18%) in RPBE. On average rev-vdW-DF2 put the 7 from the gas 0.56 eV (77%) too low, the 5 splittings on the surface 0.29 eV (31%) too low and the 3 recombinations 0.28 eV (22%) too high. In rev-vdW-DF2, 29 differences between them of over 0.2 eV (0.87 on average) were 58% off, and 86% had the right sign. So rev-vdW-DF2 missed our pass mark (0.2 eV and 25%, with differences under 50% off and 85% right in sign). RPBE met it. Trends between faces are barely tested. No measured case had a halogen, a precursor or a large ligand, or was on Mo or a silicide.", "Against 9 binding energies of H, O and small molecules on Ru, Rh and Ir, derived from measurements, the mean absolute error was 0.33 eV (29% of the mean size) in rev-vdW-DF2, 0.49 (43%) in r²SCAN+rVV10, 0.33 (29%) in optB88-vdW and 0.29 (25%) in RPBE. In rev-vdW-DF2, all of them were too strong. RPBE's error is mostly that of NH₃ and two alkanes, which it binds too weakly or not at all. In rev-vdW-DF2, 7 differences between them of over 0.2 eV (0.61 on average) were 25% off, and 100% had the right sign. So rev-vdW-DF2 missed our pass mark (0.2 eV and 25%, with differences under 50% off and 85% right in sign). Trends between faces are barely tested. No measured case had a halogen, a precursor or a large ligand, or was on Mo or a compound."], "this_network": {"fragments": 128, "steps": {"with a saddle": 170, "with no saddle on their lowest proposed path": 3, "with an estimated top": 1, "dropped, since a fragment of theirs falls apart by itself": 2}, "layers": 19}, "how_steps_are_given": "Each functional's list is the reaction energy and the barrier (electronic, in eV), and log10 of the rate constant per second at 200, 300 and 400 °C. All are for the bare face, and count from reactants that lie apart, so crowding changes them. A rate is the constant times each reactant's coverage, and a landing's is for one site at its dose's pressure. The bonds and the prefactor are rev-vdW-DF2's, and the prefactor goes with the electronic barrier at 300 °C. The lists of fastest steps rank only scissions, chosen transfers and desorption, and not additions or most other reverse steps, which may be faster.", "cycle": {"simulation": "rev-vdW-DF2's at 575 °C", "outcome": "growth, off the film's composition, with solid Al2O3 favoured; the deposit rises steeply with a longer dose of Al(CH3)2Cl, to several layers", "its last cycle's balance for each Cu atom, to two figures, without traces but with side reactions, which an endless supply of gas can make huge": "Cu(hfac)(vtms)(g) + 4.4 [Al(CH3)2Cl]2(g) + 930000 Al(CH3)2Cl(g) + 8 H2(g) → 0.013 Cu2Al3(s) + 0.019 Cu9Al4(s) + 0.022 CuAl2(s) + 0.78 CuAl(s) + 450000 Al(CH3)3(g) + 31 AlH(CH3)2(g) + 450000 Al(CH3)Cl2(g) + 300 AlCl3(g) + 0.46 AlHCl2(g) + 26000 AlCl(g) + vtms(g) + 0.11 CH3CCH(g) + 7.5 C2H2(g) + 2 CO(g) + 51000 CH3(g) + 0.59 HCl(g) + 6 HF(g)", "route": "One closed route along that cycle's net flows, for one unit of CuAl. Others run beside it, so its net reaction needn't be the balance. This route uses up CuAl in the dose of Cu(hfac)(vtms), unlike the simulated dose as a whole, which gains it.", "net": {"reaction": "Cu(hfac)(vtms)(g) + 3/2 Al(CH3)2Cl(g) + 4 H2(g) → CuAl(s) + 1/2 AlCl3(g) + vtms(g) + 3/2 C2H2(g) + 2 CO(g) + 3 CH3(g) + 6 HF(g)", "electronic energy, and free energy at 200, 300 and 400 °C with each gas at 1 bar, in eV": {"rev-vdW-DF2": [7.7, 1.77, 0.57, -0.62], "r²SCAN+rVV10": [7.61, 1.69, 0.49, -0.71], "optB88-vdW": [7.69, 1.77, 0.56, -0.63], "RPBE": [5.67, -0.25, -1.46, -2.65]}, "agreement": "The functionals disagree on the sign at 300 °C, where they differ by up to 2.03 eV, or 264% of its mean size.", "by_other_methods": {"about": "Enthalpy at 298 K, partly from measurement. The gases and the solid's free atoms are in each method, in Gaussians, with rev-vdW-DF2's vibrations. The atoms condense by their elements' measured enthalpies of sublimation (CRC Handbook, 2000), and a compound forms from its elements in rev-vdW-DF2. It has no spin–orbit coupling, whose lowering of a heavy atom would put deposition further downhill. No rate or simulation uses it. Against the tabulated enthalpies of 12 reductions of gaseous halides and oxides by H₂, the mean absolute error was 0.46 eV (20% of the mean size) in ωB97M-V, 0.55 (23%) in ωB97M(2) and 0.35 (15%) in CCSD(T). So ωB97M-V missed our pass mark (0.5 eV and 15%). On the 26 reactions by which the slabs' methods were checked, the mean absolute error was 0.72 eV (21% of the mean size) in ωB97M-V, 0.85 (25%) in ωB97M(2) and 0.32 (9.4%) in CCSD(T). On the 3 that burn ligands, the mean absolute error was 1.68 eV (2.7% of the mean size) in ωB97M-V, 1.68 (2.7%) in ωB97M(2) and 0.32 (2.1%) in CCSD(T) (on the 1 that gave a value). No scored case had Rh or Ir.", "enthalpy_at_25_°C_eV": {"CCSD(T)": 6.03, "ωB97M-V": 6.54, "ωB97M(2)": 6.6}}}, "doses": [{"dose": "Cu(hfac)(vtms)", "sum": "4/5 CuAl(s) + Cu(hfac)(vtms)(g) → 1/5 Cu9Al4(s) + vtms(g) + CCC* + 2 CO(g) + HF(g) + 5 F*", "steps": [{"step": "Cu(hfac)(vtms)(g) → Cu(hfac)(vtms)*", "rev-vdW-DF2": [-2.15, 0.0, 3.6, 3.6, 3.5], "r²SCAN+rVV10": [-2.47, 0.0, 3.6, 3.6, 3.5], "optB88-vdW": [-2.48, 0.0, 3.6, 3.6, 3.5], "RPBE": [-0.21, 0.0, 0.0, -0.2, -0.4]}, {"step": "Cu(hfac)(vtms)* → Cu(vtms)* + hfac*", "rev-vdW-DF2": [-0.94, 0.07, 11.9, 12.1, 12.1], "r²SCAN+rVV10": [-1.11, 0.13, 11.2, 11.5, 11.7], "optB88-vdW": [-0.77, 0.06, 12.0, 12.1, 12.2], "RPBE": [-0.21, 0.0, 13.0, 13.1, 13.1], "bonds_at_the_saddle": "Cu–O 2.63 Å", "log10_prefactor": 12.6}, {"step": "hfac* → CF2C(O)CHC(CF3)O* + F*", "rev-vdW-DF2": [-1.23, 0.25, 10.7, 11.1, 11.4], "r²SCAN+rVV10": [-1.19, 0.29, 10.3, 10.8, 11.2], "optB88-vdW": [-1.32, 0.21, 11.2, 11.5, 11.8], "RPBE": [-1.88, 0.27, 10.5, 11.0, 11.3], "bonds_at_the_saddle": "C–F 1.96 Å", "log10_prefactor": 13.3}, {"step": "CF2C(O)CHC(CF3)O* → CF3C(O)CHC(CF)O* + F*", "rev-vdW-DF2": [-2.23, 0.25, 9.6, 10.0, 10.2], "r²SCAN+rVV10": [-2.35, 0.23, 9.8, 10.1, 10.3], "optB88-vdW": [-2.3, 0.21, 10.0, 10.3, 10.4], "RPBE": [-2.09, 0.58, 6.1, 7.0, 7.7], "bonds_at_the_saddle": "C–F 1.57 Å", "log10_prefactor": 12.1}, {"step": "CF3C(O)CHC(CF)O* → CF2C(O)CHC(CF)O* + F*", "rev-vdW-DF2": [-0.65, 0.61, 6.7, 7.7, 8.5], "r²SCAN+rVV10": [-0.86, 0.71, 5.5, 6.8, 7.7], "optB88-vdW": [-0.73, 0.58, 7.0, 8.0, 8.7], "RPBE": [-0.32, 0.84, 4.2, 5.7, 6.8], "bonds_at_the_saddle": "C–F 1.67 Å", "log10_prefactor": 13.1}, {"step": "CF2C(O)CHC(CF)O* → CC(O)CHC(CF2)O* + F*", "rev-vdW-DF2": [-2.23, 0.18, 11.1, 11.3, 11.5], "r²SCAN+rVV10": [-2.35, 0.39, 8.9, 9.5, 9.9], "optB88-vdW": [-2.3, 0.12, 11.8, 11.9, 12.0], "RPBE": [-2.06, 0.28, 10.0, 10.5, 10.8], "bonds_at_the_saddle": "C–F 1.75 Å", "log10_prefactor": 12.9}, {"step": "Cu(vtms)* → Cu* + vtms*", "rev-vdW-DF2": [-0.04, 0.39, 8.2, 8.9, 9.4], "r²SCAN+rVV10": [0.06, 0.54, 6.6, 7.6, 8.3], "optB88-vdW": [-0.13, 0.3, 9.2, 9.8, 10.1], "RPBE": [0.0, 0.48, 7.3, 8.1, 8.7], "bonds_at_the_saddle": "Cu–C 3.09 Å", "log10_prefactor": 12.4}, {"step": "CC(O)CHC(CF2)O* → CCCHC(CF2)O* + O*", "rev-vdW-DF2": [-1.09, 0.8, 5.4, 6.9, 7.9], "r²SCAN+rVV10": [-0.86, 1.1, 2.2, 4.3, 5.7], "optB88-vdW": [-1.24, 0.71, 6.3, 7.6, 8.6], "RPBE": [-0.98, 0.67, 6.7, 8.0, 8.9], "bonds_at_the_saddle": "C–O 1.97 Å", "log10_prefactor": 13.9}, {"step": "vtms* → vtms(g)", "rev-vdW-DF2": [0.89, 0.89, 8.9, 10.5, 11.5], "r²SCAN+rVV10": [1.03, 1.03, 7.4, 9.3, 10.5], "optB88-vdW": [0.98, 0.98, 8.0, 9.7, 10.9], "RPBE": [-0.17, 0.0, 13.0, 13.1, 13.1], "log10_prefactor": 18.3}, {"step": "CCCHC(CF2)O* → CCCHC(CF)O* + F*", "rev-vdW-DF2": [-1.53, 0.48, 7.6, 8.4, 9.0], "r²SCAN+rVV10": [-1.96, 0.33, 9.3, 9.8, 10.1], "optB88-vdW": [-1.62, 0.47, 7.8, 8.6, 9.1], "RPBE": [-1.38, 0.8, 4.2, 5.6, 6.6], "bonds_at_the_saddle": "C–F 1.73 Å", "log10_prefactor": 12.6}, {"step": "CCCHC(CF)O* → CCCHC(C)O* + F*", "rev-vdW-DF2": [-1.94, 5.5, 6.7, 7.6], "r²SCAN+rVV10": [-2.04, 0.83, 4.0, 5.5, 6.5], "optB88-vdW": [-2.03, 0.63, 6.2, 7.3, 8.0], "RPBE": [-2.03, 0.98, 2.5, 4.2, 5.4], "bonds_at_the_saddle": "C–F 1.71 Å", "log10_prefactor": 12.8}, {"step": "CCCHC(C)O* → CCCHCC* + O*", "rev-vdW-DF2": [-0.78, 1.23, 0.6, 2.8, 4.3], "r²SCAN+rVV10": [-0.78, 1.2, 0.9, 3.0, 4.6], "optB88-vdW": [-0.88, 1.28, 0.0, 2.3, 3.9], "RPBE": [-0.38, 1.44, -1.7, 0.9, 2.8], "bonds_at_the_saddle": "C–O 1.65 Å", "log10_prefactor": 13.6}, {"step": "CCCHCC* → CCHCC* + C*", "rev-vdW-DF2": [0.84, 1.74, -5.2, -2.1, 0.2], "r²SCAN+rVV10": [0.95, 1.88, -6.7, -3.2, -0.8], "optB88-vdW": [0.75, 1.63, -4.1, -1.1, 1.0], "RPBE": [0.96, 1.71, -4.9, -1.8, 0.4], "bonds_at_the_saddle": "C–C 2.45 Å", "log10_prefactor": 13.2}, {"step": "CCHCC* → CHCC* + C*", "rev-vdW-DF2": [-0.06, 1.02, 3.0, 4.9, 6.2], "r²SCAN+rVV10": [-0.1, 0.96, 3.6, 5.4, 6.6], "optB88-vdW": [-0.1, 0.96, 3.7, 5.4, 6.6], "RPBE": [-0.11, 0.99, 3.3, 5.1, 6.4], "bonds_at_the_saddle": "C–C 2.23 Å", "log10_prefactor": 13.9}, {"step": "CHCC* → CCC* + H*", "rev-vdW-DF2": [1.65, -3.1, -0.3, 1.7], "r²SCAN+rVV10": [0.61, 1.69, -3.6, -0.6, 1.4], "optB88-vdW": [0.66, 1.66, -3.2, -0.4, 1.6], "RPBE": [0.7, 1.72, -3.9, -0.9, 1.2], "bonds_at_the_saddle": "C–H 1.69 Å", "log10_prefactor": 14.2}, {"step": "C* + O* → CO*", "times": "2", "rev-vdW-DF2": [1.52, 2.09, -9.1, -5.2, -2.5], "r²SCAN+rVV10": [1.65, 2.23, -10.5, -6.4, -3.5], "optB88-vdW": [1.73, 2.18, -10.1, -6.0, -3.2], "RPBE": [1.18, 1.85, -6.6, -3.2, -0.7], "bonds_at_the_saddle": "C–O 1.94 Å", "log10_prefactor": 13.1}, {"step": "CO* → CO(g)", "times": "2", "rev-vdW-DF2": [0.7, 0.7, 9.4, 10.6, 11.4], "r²SCAN+rVV10": [0.74, 0.74, 8.9, 10.2, 11.1], "optB88-vdW": [0.67, 0.67, 9.7, 10.8, 11.6], "RPBE": [0.06, 0.06, 13.0, 13.1, 13.1], "log10_prefactor": 16.7}, {"step": "F* + H* → HF*", "rev-vdW-DF2": [1.54, 1.57, -3.4, -0.6, 1.4], "r²SCAN+rVV10": [1.84, 1.87, -6.7, -3.3, -0.9], "optB88-vdW": [1.62, 1.67, -4.5, -1.5, 0.6], "RPBE": [1.45, 1.59, -3.7, -0.8, 1.2], "bonds_at_the_saddle": "F–H 1.13 Å", "log10_prefactor": 13.1}, {"step": "HF* → HF(g)", "rev-vdW-DF2": [0.26, 0.26, 11.5, 11.9, 12.2], "r²SCAN+rVV10": [0.27, 0.27, 11.5, 11.9, 12.1], "optB88-vdW": [0.27, 0.27, 11.4, 11.8, 12.1], "RPBE": [0.06, 0.06, 13.0, 13.1, 13.1], "log10_prefactor": 14.2}, {"step": "Cu* → Cu(s)", "reaction_energy_eV": {"rev-vdW-DF2": 0.0, "r²SCAN+rVV10": 0.02, "optB88-vdW": -0.02, "RPBE": 0.13}}, {"step": "9/5 CuAl(s) → 1/5 Cu9Al4(s) + Al*", "times": "4/9", "reaction_energy_eV": {"rev-vdW-DF2": 0.27, "r²SCAN+rVV10": 0.21, "optB88-vdW": 0.3, "RPBE": 0.26}}, {"step": "9/4 Cu(s) + Al* → 1/4 Cu9Al4(s)", "times": "4/9", "reaction_energy_eV": {"rev-vdW-DF2": -0.71, "r²SCAN+rVV10": -0.7, "RPBE": -0.72}}]}, {"dose": "Al(CH3)2Cl", "sum": "1/5 Cu9Al4(s) + 3/2 Al(CH3)2Cl(g) → 9/5 CuAl(s) + 1/2 AlCl3(g) + 3 CH3(g)", "steps": [{"step": "Al(CH3)2Cl(g) → Al(CH3)2Cl*", "times": "3/2", "rev-vdW-DF2": [-1.25, 0.0, 4.7, 4.9, 4.8], "r²SCAN+rVV10": [-1.48, 0.0, 4.0, 4.8, 4.8], "optB88-vdW": [-1.3, 0.0, 4.5, 4.9, 4.8], "RPBE": [-0.47, 0.0, 4.9, 4.7, 4.2]}, {"step": "Al(CH3)2Cl* → Al(CH3)2* + Cl*", "rev-vdW-DF2": [0.12, 0.12, 12.7, 12.8, 12.9], "r²SCAN+rVV10": [0.08, 0.08, 13.0, 13.1, 13.1], "optB88-vdW": [0.13, 0.13, 12.6, 12.8, 12.9], "RPBE": [0.06, 0.06, 12.7, 12.8, 12.9], "bonds_at_the_saddle": "Al–Cl 3.29 Å", "log10_prefactor": 13.8}, {"step": "Al(CH3)2Cl* → Al(CH3)Cl* + CH3*", "times": "1/2", "rev-vdW-DF2": [0.03, 0.44, 7.8, 8.6, 9.2], "r²SCAN+rVV10": [-0.02, 0.47, 7.6, 8.4, 9.0], "optB88-vdW": [0.07, 0.45, 7.7, 8.5, 9.1], "RPBE": [0.03, 0.49, 7.3, 8.2, 8.8], "bonds_at_the_saddle": "Al–C 2.74 Å", "log10_prefactor": 12.5}, {"step": "Al(CH3)2* → Al(CH3)* + CH3*", "rev-vdW-DF2": [-0.08, 0.5, 6.3, 7.2, 7.9], "r²SCAN+rVV10": [-0.24, 0.32, 8.2, 8.8, 9.2], "optB88-vdW": [0.03, 0.57, 5.5, 6.6, 7.3], "RPBE": [-0.09, 0.63, 5.0, 6.1, 6.9], "bonds_at_the_saddle": "Al–C 2.56 Å", "log10_prefactor": 11.6}, {"step": "Al(CH3)Cl* → AlCl* + CH3*", "times": "1/2", "rev-vdW-DF2": [0.1, 0.64, 5.0, 6.2, 7.0], "r²SCAN+rVV10": [-0.01, 0.59, 5.5, 6.6, 7.3], "optB88-vdW": [0.16, 0.72, 4.2, 5.5, 6.4], "RPBE": [0.0, 0.63, 5.1, 6.2, 7.0], "bonds_at_the_saddle": "Al–C 2.44 Å", "log10_prefactor": 11.8}, {"step": "Al(CH3)* → Al* + CH3*", "rev-vdW-DF2": [0.08, 0.76, 3.6, 5.0, 6.0], "r²SCAN+rVV10": [-0.01, 0.9, 2.2, 3.8, 5.0], "optB88-vdW": [0.08, 0.76, 3.7, 5.0, 6.0], "RPBE": [0.22, 0.94, 1.7, 3.4, 4.6], "bonds_at_the_saddle": "Al–C 2.40 Å", "log10_prefactor": 11.7}, {"step": "1/5 Cu9Al4(s) + Al* → 9/5 CuAl(s)", "reaction_energy_eV": {"rev-vdW-DF2": -0.27, "r²SCAN+rVV10": -0.21, "optB88-vdW": -0.3, "RPBE": -0.26}}, {"step": "AlCl* + Cl* → AlCl2*", "times": "1/2", "rev-vdW-DF2": [0.06, 0.36, 8.4, 9.0, 9.5], "r²SCAN+rVV10": [0.18, 0.44, 7.5, 8.3, 8.9], "optB88-vdW": [-0.01, 0.35, 8.5, 9.1, 9.6], "RPBE": [0.15, 0.45, 7.4, 8.3, 8.9], "bonds_at_the_saddle": "Al–Cl 2.88 Å", "log10_prefactor": 12.2}, {"step": "AlCl2* + Cl* → AlCl3*", "times": "1/2", "rev-vdW-DF2": [-0.02, 0.05, 12.1, 12.1, 12.2], "r²SCAN+rVV10": [-0.01, 0.04, 12.1, 12.2, 12.3], "optB88-vdW": [-0.06, 0.0, 12.6, 12.6, 12.6], "RPBE": [-0.02, 0.04, 12.2, 12.2, 12.3], "bonds_at_the_saddle": "Al–Cl 3.07 Å", "log10_prefactor": 12.6}, {"step": "AlCl3* → AlCl3(g)", "times": "1/2", "rev-vdW-DF2": [1.56, 1.56, 0.1, 2.8, 4.7], "r²SCAN+rVV10": [1.78, 1.78, -2.2, 0.9, 3.1], "optB88-vdW": [1.61, 1.61, -0.4, 2.4, 4.3], "RPBE": [0.78, 0.78, 8.4, 9.7, 10.6], "log10_prefactor": 16.6}, {"step": "CH3* → CH3(g)", "times": "3", "rev-vdW-DF2": [2.19, 2.19, -6.5, -2.7, 0.0], "r²SCAN+rVV10": [2.18, 2.18, -6.4, -2.6, 0.1], "optB88-vdW": [2.18, 2.18, -6.4, -2.6, 0.0], "RPBE": [1.79, 1.79, -2.3, 0.8, 2.9], "log10_prefactor": 16.6}]}, {"dose": "H2", "sum": "CCC* + 4 H2(g) + 5 F* → 3/2 C2H2(g) + 5 HF(g)", "steps": [{"step": "CCC* → C2* + C*", "rev-vdW-DF2": [0.56, 1.51, -2.5, 0.2, 2.1], "r²SCAN+rVV10": [0.51, 1.56, -3.1, -0.2, 1.7], "optB88-vdW": [0.51, 1.48, -2.2, 0.5, 2.3], "RPBE": [0.75, 1.55, -3.0, -0.2, 1.8], "bonds_at_the_saddle": "C–C 1.95 Å", "log10_prefactor": 13.5}, {"step": "H2(g) → H2*", "times": "4", "rev-vdW-DF2": [-0.04, 0.0, 5.8, 5.7, 5.7], "r²SCAN+rVV10": [-0.04, 0.0, 5.8, 5.7, 5.7], "optB88-vdW": [-0.06, 0.0, 5.8, 5.7, 5.7], "RPBE": [0.01, 0.01, 5.8, 5.7, 5.7]}, {"step": "H2* → 2 H*", "times": "4", "rev-vdW-DF2": [-0.45, 0.68, 3.5, 4.6, 5.3], "r²SCAN+rVV10": [-0.78, 0.42, 6.2, 6.8, 7.3], "optB88-vdW": [-0.41, 0.79, 2.3, 3.6, 4.5], "RPBE": [-0.34, 0.83, 2.0, 3.3, 4.3], "bonds_at_the_saddle": "H–H 1.23 Å", "log10_prefactor": 10.6}, {"step": "C2* + H* → CHC*", "rev-vdW-DF2": [-0.51, 0.91, 3.4, 5.0, 6.2], "r²SCAN+rVV10": [-0.44, 1.09, 1.4, 3.4, 4.9], "optB88-vdW": [-0.47, 0.88, 3.7, 5.3, 6.4], "RPBE": [-0.6, 0.92, 3.2, 4.9, 6.1], "bonds_at_the_saddle": "C–H 1.72 Å", "log10_prefactor": 13.0}, {"step": "CHC* + H* → C2H2*", "rev-vdW-DF2": [1.09, 2.1, 4.1, 5.5], "r²SCAN+rVV10": [-0.56, 1.29, 0.0, 2.3, 4.0], "optB88-vdW": [-0.73, 1.07, 2.3, 4.3, 5.6], "RPBE": [-0.9, 0.95, 3.6, 5.3, 6.5], "bonds_at_the_saddle": "C–H 1.89 Å", "log10_prefactor": 13.7}, {"step": "C* + H* → CH*", "rev-vdW-DF2": [-0.3, 1.01, 2.8, 4.6, 5.9], "r²SCAN+rVV10": [-0.26, 1.17, 1.1, 3.2, 4.7], "optB88-vdW": [-0.3, 1.01, 2.7, 4.6, 5.9], "RPBE": [-0.29, 1.1, 1.8, 3.8, 5.2], "bonds_at_the_saddle": "C–H 1.75 Å", "log10_prefactor": 13.5}, {"step": "2 CH* → C2H2*", "times": "1/2", "rev-vdW-DF2": [-0.79, 0.85, 4.0, 5.5, 6.7], "r²SCAN+rVV10": [-0.8, 0.92, 3.2, 4.9, 6.1], "optB88-vdW": [-0.76, 0.87, 3.8, 5.4, 6.5], "RPBE": [-1.03, 0.72, 5.4, 6.7, 7.7], "bonds_at_the_saddle": "C–C 2.29 Å", "log10_prefactor": 13.0}, {"step": "C2H2* → C2H2(g)", "times": "3/2", "rev-vdW-DF2": [2.01, 2.01, -3.8, -0.2, 2.3], "r²SCAN+rVV10": [2.24, 2.24, -6.3, -2.2, 0.6], "optB88-vdW": [2.02, 2.02, -3.9, -0.3, 2.2], "RPBE": [1.45, 1.45, 2.2, 4.7, 6.5], "log10_prefactor": 17.5}, {"step": "F* + H* → HF*", "times": "5", "values": "as above"}, {"step": "HF* → HF(g)", "times": "5", "values": "as above"}]}]}, "competing_reactions": {"fastest_steps_of_each_reactant_and_ligand": {"Cu(hfac)(vtms)*": [{"step": "Cu(hfac)(vtms)* → Cu(vtms)* + hfac*", "values": "as above"}, {"step": "Cu(hfac)(vtms)* → Cu(hfac)* + vtms*", "rev-vdW-DF2": [-0.89, 0.24, 10.6, 11.0, 11.4], "r²SCAN+rVV10": [-1.03, 0.25, 10.4, 10.9, 11.3], "optB88-vdW": [-0.76, 0.25, 10.5, 11.0, 11.3], "RPBE": [-0.45, 0.2, 11.0, 11.4, 11.7], "bonds_at_the_saddle": "Cu–C 2.54 Å", "log10_prefactor": 13.1}, {"step": "Cu(hfac)(vtms)* + H* → Cu(vtms)* + Hhfac*", "note": "Its top isn't a converged saddle, but is held where a learned potential's was.", "rev-vdW-DF2": [-0.34, 0.75, 5.8, 7.2, 8.1], "r²SCAN+rVV10": [-0.51, 1.2, 1.1, 3.3, 4.8], "optB88-vdW": [-0.09, 0.84, 4.9, 6.4, 7.5], "RPBE": [-0.13, 1.02, 3.0, 4.8, 6.1], "log10_prefactor": 13.8}, {"step": "Cu(hfac)(vtms)* → Cu(hfac)(vtms)(g)", "rev-vdW-DF2": [2.15, 2.15, -4.1, -0.2, 2.5], "r²SCAN+rVV10": [2.47, 2.47, -7.5, -3.0, 0.1], "optB88-vdW": [2.48, 2.48, -7.6, -3.1, 0.0], "RPBE": [0.21, 0.21, 13.0, 13.1, 13.1], "log10_prefactor": 18.7}], "Al(CH3)2Cl*": [{"step": "Al(CH3)2Cl* → Al(CH3)2* + Cl*", "values": "as above"}, {"step": "Al(CH3)2Cl* → Al(CH3)Cl* + CH3*", "values": "as above"}, {"step": "Al(CH3)2Cl* → Al(CH3)2Cl(g)", "rev-vdW-DF2": [1.25, 1.25, 4.3, 6.5, 7.9], "r²SCAN+rVV10": [1.48, 1.48, 1.8, 4.4, 6.2], "optB88-vdW": [1.3, 1.3, 3.8, 6.0, 7.6], "RPBE": [0.47, 0.47, 12.6, 13.1, 13.1], "log10_prefactor": 17.4}], "H2*": [{"step": "H2* → H2(g)", "rev-vdW-DF2": [0.04, 0.04, 11.5, 11.4, 11.4], "r²SCAN+rVV10": [0.04, 0.04, 11.6, 11.5, 11.4], "optB88-vdW": [0.06, 0.06, 11.4, 11.3, 11.3], "RPBE": [-0.01, 0.0, 12.1, 11.9, 11.7], "log10_prefactor": 11.8}, {"step": "H2* → 2 H*", "values": "as above"}], "vtms*": [{"step": "vtms* → vtms(g)", "values": "as above"}, {"step": "vtms* → Si(CH3)3* + CH2CH*", "rev-vdW-DF2": [0.06, 1.19, -0.6, 1.6, 3.2], "r²SCAN+rVV10": [-0.11, 1.13, 0.1, 2.2, 3.7], "optB88-vdW": [0.13, 1.31, -1.8, 0.6, 2.3], "RPBE": [0.03, 1.38, -2.5, 0.0, 1.8], "bonds_at_the_saddle": "C–Si 2.52 Å", "log10_prefactor": 12.2}, {"step": "vtms* → Si(CH3)2(CHCH2)* + CH3*", "rev-vdW-DF2": [0.2, 1.44, -2.0, 0.6, 2.5], "r²SCAN+rVV10": [0.04, 1.28, -0.4, 2.0, 3.7], "optB88-vdW": [0.24, 1.55, -3.2, -0.3, 1.7], "RPBE": [0.37, 1.65, -4.2, -1.2, 1.0], "bonds_at_the_saddle": "Si–C 2.48 Å", "log10_prefactor": 13.3}], "hfac*": [{"step": "hfac* → CF2C(O)CHC(CF3)O* + F*", "values": "as above"}, {"step": "hfac* → CF3CCHC(CF3)O* + O*", "note": "In DFT further bonds parted beyond its top.", "rev-vdW-DF2": [-1.4, 0.42, 9.0, 9.7, 10.2], "r²SCAN+rVV10": [-1.34, 0.51, 8.0, 8.9, 9.5], "optB88-vdW": [-1.56, 0.36, 9.6, 10.2, 10.6], "RPBE": [-1.53, 0.56, 7.5, 8.5, 9.2], "bonds_at_the_saddle": "C–O 1.84 Å", "log10_prefactor": 13.4}, {"step": "hfac* → CF3C(O)CC(CF3)O* + H*", "rev-vdW-DF2": [0.4, 1.56, -1.8, 0.8, 2.7], "r²SCAN+rVV10": [0.22, 1.52, -1.3, 1.3, 3.1], "optB88-vdW": [0.38, 1.63, -2.5, 0.2, 2.2], "RPBE": [0.41, 1.61, -2.3, 0.4, 2.4], "bonds_at_the_saddle": "C–H 1.63 Å", "log10_prefactor": 14.6}], "CH3*": [{"step": "CH3* → CH2* + H*", "rev-vdW-DF2": [0.57, 1.35, -0.9, 1.4, 3.0], "r²SCAN+rVV10": [0.5, 1.33, -0.6, 1.6, 3.2], "optB88-vdW": [0.6, 1.42, -1.6, 0.8, 2.5], "RPBE": [0.72, 1.47, -2.1, 0.4, 2.2], "bonds_at_the_saddle": "C–H 1.92 Å", "log10_prefactor": 13.3}, {"step": "CH3* → CH3(g)", "values": "as above"}]}, "the_precursor_alone": {"about": "One dose and purge of the precursor on the clean face at 400 °C, in rev-vdW-DF2's simulation.", "gases_given_off_less_taken_up_per_nm2": {"Cu(hfac)(vtms)(g)": -1.2, "vtms(g)": 1.2}, "left_on_each_nm2": {"F*": 7.3, "Al*": 4.3, "O*": 2.1, "CCCHCC*": 0.86, "Cu*": 0.63, "CCCHC(C)O*": 0.35}, "one_of_its_routes": "CuAl2(s) + Cu(hfac)(vtms)(g) → 2 CuAl(s) + vtms(g) + CCCHC(C)O* + 6 F* + O*", "steps": [{"step": "Cu(hfac)(vtms)(g) → Cu(hfac)(vtms)*", "values": "as above"}, {"step": "Cu(hfac)(vtms)* → Cu(vtms)* + hfac*", "values": "as above"}, {"step": "hfac* → CF2C(O)CHC(CF3)O* + F*", "values": "as above"}, {"step": "CF2C(O)CHC(CF3)O* → CF3C(O)CHC(CF)O* + F*", "values": "as above"}, {"step": "CF3C(O)CHC(CF)O* → CF2C(O)CHC(CF)O* + F*", "values": "as above"}, {"step": "CF2C(O)CHC(CF)O* → CC(O)CHC(CF2)O* + F*", "values": "as above"}, {"step": "Cu(vtms)* → Cu* + vtms*", "values": "as above"}, {"step": "CC(O)CHC(CF2)O* → CCCHC(CF2)O* + O*", "values": "as above"}, {"step": "vtms* → vtms(g)", "values": "as above"}, {"step": "CCCHC(CF2)O* → CCCHC(CF)O* + F*", "values": "as above"}, {"step": "CCCHC(CF)O* → CCCHC(C)O* + F*", "values": "as above"}, {"step": "Cu* → Cu(s)", "values": "as above"}, {"step": "CuAl2(s) → CuAl(s) + Al*", "reaction_energy_eV": {"rev-vdW-DF2": 0.08, "r²SCAN+rVV10": -0.05, "optB88-vdW": 0.08, "RPBE": 0.08}}, {"step": "Cu(s) + Al* → CuAl(s)", "reaction_energy_eV": {"rev-vdW-DF2": -0.46, "r²SCAN+rVV10": -0.43, "optB88-vdW": -0.48, "RPBE": -0.46}}]}, "by_thermodynamics": {"about": "Each reactant's most favourable overall reaction by itself or with the film, whatever its rate, among the calculated solids and this network's gases, by rev-vdW-DF2's free energy at 300 °C.", "Cu(hfac)(vtms)": {"reaction": "49/3 CuAl2(s) + Cu(hfac)(vtms)(g) → 2/3 Al2O3(s) + 3 Al4C3(s) + 2 AlF3(s) + 52/3 CuAl(s) + SiC(s) + 13/2 H2(g)", "electronic energy, and free energy at 200, 300 and 400 °C with each gas at 1 bar, in eV": {"rev-vdW-DF2": [-26.06, -28.66, -28.89, -29.12], "r²SCAN+rVV10": [-29.19, -31.79, -32.02, -32.25], "optB88-vdW": [-29.01, -31.61, -31.84, -32.07], "RPBE": [-19.35, -21.95, -22.18, -22.41]}, "agreement": "The functionals agree on the sign at 300 °C, where they differ by up to 9.84 eV, or 34% of its mean size."}, "Al(CH3)2Cl": {"reaction": "2 CuAl2(s) + Al(CH3)2Cl(g) → 2/3 Al4C3(s) + 1/3 AlCl3(s) + 2 CuAl(s) + 3 H2(g)", "electronic energy, and free energy at 200, 300 and 400 °C with each gas at 1 bar, in eV": {"rev-vdW-DF2": [-0.31, -1.3, -1.39, -1.5], "r²SCAN+rVV10": [-0.48, -1.47, -1.56, -1.67], "optB88-vdW": [-0.62, -1.61, -1.71, -1.81], "RPBE": [1.03, 0.04, -0.05, -0.16]}, "agreement": "The functionals agree on the sign at 300 °C, where they differ by up to 1.66 eV, or 141% of its mean size."}, "H2": "none"}, "decomposition_in_the_gas": {"method": "Single points in Gaussian bases in our DFT code, on PBE0-D3(BJ) structures, for the single steps that a search with the learned potential OrbMol-v2 found likeliest. Saddles have transition-state theory's rates, and bonds that break without one a ceiling, from rejoining at every collision. The rates are for 10 Pa of the vapour in 100 Pa of N2, and are forward ones alone, so less is lost where the products rejoin. Surfaces, chains and routes of several steps aren't counted, and can be far faster. Against 5 measured rates of silanes' and aluminium alkyls' eliminations at high pressure, the rates were off by a mean factor of 18.1 in ωB97M-V, 19.8 in PBE0-D3(BJ) and 86.0 in r²SCAN-D4. As free-energy barriers, in ωB97M-V, 8 differences between them of over 0.2 eV (0.68 on average) were 29% off, and 100% had the right sign. So ωB97M-V missed our pass mark (tenfold, with differences under 50% off and 85% right in sign). No transition metal's rate was checked, nor the slowing at low pressure. These rates aren't in the simulation.", "Cu(hfac)(vtms)": {"fastest_at_400_°C": "Cu(hfac)(vtms) → Cu(hfac) + vtms", "log10 of a ceiling on the calculated channels' forward rate per second at 200, 300 and 400 °C": {"ωB97M-V": [1.1, 4.4, 6.4], "PBE0-D3(BJ)": [-0.4, 3.1, 5.6], "r²SCAN-D4": [-4.1, 0.1, 3.0], "ωB97M(2)": [-2.0, 1.8, 4.5], "CCSD(T)": [-1.2, 2.4, 5.0]}}, "Al(CH3)2Cl": {"fastest_at_400_°C": "Al(CH3)2Cl → Al(CH3)Cl + CH3", "doubts": ["Some of these results are doubtful; see the notes after them."], "log10 of a ceiling on the calculated channels' forward rate per second at 200, 300 and 400 °C": {"ωB97M-V": [-21.8, -14.8, -9.9], "PBE0-D3(BJ)": [-19.4, -12.7, -8.2], "r²SCAN-D4": [-18.0, -11.5, -7.2], "ωB97M(2)": [-21.3, -14.4, -9.6], "CCSD(T)": [-20.6, -13.8, -9.1]}, "notes_on_the_results": {"doubts": ["The splitting of Al2(CH3)4Cl2 isn't counted as decomposition. In ωB97M-V, 0.942% of the formula units in 10 Pa are single Al(CH3)2Cl at 100 °C, and 100% at 400 °C. The total lacks their reactions with each other, and the oligomers' own channels."]}}, "H2": {"fastest_at_400_°C": "H2 → 2 H", "log10 of a ceiling on the calculated channels' forward rate per second at 200, 300 and 400 °C": {"ωB97M-V": [-39.8, -31.6, -25.8], "PBE0-D3(BJ)": [-38.0, -30.1, -24.5], "r²SCAN-D4": [-39.4, -31.3, -25.6], "ωB97M(2)": [-39.8, -31.6, -25.8], "CCSD(T)": [-40.2, -31.9, -26.1]}}}}, "simulated_growth": {"about": "Simulated every 25 °C. Growth is the metal's atoms a nm² in the last cycle, and counts from 0.15. It's unlimited, as in chemical vapour deposition, if it's over 30 or if a dose of the precursor by itself still deposits over a quarter as much after 200 to 1,900 s of it, on the shared steps, which lack any traps or routes that this cycle's add. That deposit may then still be changing, by tenfold or more. What one reactant deposits otherwise is named at about that share, and etching is a net loss of the metal. Such rates assume an endless supply of gas. Self-limited growth needn't be saturated, since the cycle may clear the residues that stop a reactant by itself. A window is where growth is self-limited, the metal's share of the deposit is within 9 at.% of the film's, the precursor doesn't go on depositing with its residues, and no foreign solid is named. One is named only if it's favoured at the end of every dose (in unlimited growth, of the precursor's), among the elements and the incomplete set of compounds, nearly all binary, that were calculated. The face also has to hold over one atom a nm² of each of its foreign elements, even if only in whole ligands, so a solid may be favoured within a window too. Of several, the one that gains most for each of its atoms is named, though another may be more stable. Wherever growth passed those tests as self-limited, up to five cycles were also run with the precursor's dose 100 times as long, and likewise with that of any co-reactant with Al or Zn. The precursor's part of a deposit is its metal, and that co-reactant's is all the rest. Unless that part was then under 4.5 atoms a nm², or under 7.5 times the usual growth, whole runs followed with the dose 10 and 100 times as long, and one that swings gives its mean. A rise from one length to the next is steep if each usual dose's length adds over 0.15 atoms a nm², and over a quarter of the usual growth. Growth doesn't count as self-limited where that part passes 45 atoms a nm² (80 for the precursor on a metal, with a co-reactant of Si or B, or with one of Al or Zn where the precursor alone deposits under 0.15) with or after a steep rise, even if it then levels off. Where the hundredfold dose gave under 45, but over 13.5 and over 22.5 times the usual growth, a dose 1,000 times as long was run too, which counts only if its own rise is steep. All those runs start from the clean face, which a longer dose can poison sooner, so a rise can be missed. The amounts are given up to 400 °C, and not for the further runs. All four functionals put every checked deposition from a halide, a carbonyl or RuO4 too far uphill, by about half of its enthalpy's mean size, so a lack of growth, or etching, may be false even where they agree.", "doubt": "As the precursor lands, a ligand already lets go of much of its hold on the metal, so its binding includes that, and its first barriers aren't those of the whole molecule. Whether a search finds such a form is partly chance, and can make similar precursors' binding differ by over 2 eV. The precursor's carbon has no sink in the model's main runs, so any that stays shuts the face, and limits the growth by assumption. A lack of deposition by the precursor alone, or a window's upper end, is therefore no sign that it's stable. In the other limit, if its carbon can also become graphite with no barrier, which may be too easy, the precursor alone still stops up to 650 °C in rev-vdW-DF2. Other residues, or fragments that don't reach bare C, can still shut the face, so that is no sign of stability either. No calculated solid limits how fast AlHCl2 can leave, so that volatility is assumed. Near or below the simulated amounts of Cu*, F* and O*, DFT's layers rebuild the face or react, so their saturation is unsure, and a real face may go on reacting.", "rev-vdW-DF2": {"outcomes": {"50 to 125 °C": "no growth of CuAl2, with solid AlF3 favoured", "150 to 375 °C": "no growth of CuAl2, with solid C favoured", "400 to 550 °C": "no growth of CuAl2, with solid Al2O3 favoured", "575 to 650 °C": "growth, off the film's composition, with solid Al2O3 favoured; the deposit rises steeply with a longer dose of Al(CH3)2Cl, to several layers"}, "°C": [100, 150, 200, 250, 300, 350, 400], "Cu in a cycle": [0, -0.0073, 0, -0.0067, 0.0082, 0.02, 0], "Al in a cycle": [0, -0.042, 0, -0.024, 0, 0.009, 0], "Cu from the precursor alone, with no sink for its carbon": [0, 0, 0, 0, 0, 0, 0], "Cu from the precursor alone, if its residues can form solids, and its carbon graphite, with no barrier": [0, 0, 0, 0, 0, 0, 0], "still_changing_in_the_last_cycle": "125, 175, 250 to 300 and 350 to 375 °C", "earlier_cycles_that_did_grow_where_the_last_doesn't,_if_ten_or_more": {"400 °C": 11}, "C left in broken ligands by its first dose": [8.1, 7.2, 6.5, 6.2, 6.2, 6.1, 6.0], "at_400_°C_where_the_cycles_give_no_growth": {"left_on_each_nm2": {"O*": 13, "Cu*": 6.4, "CCCHCC*": 0.16, "Cl*": 0.13}, "most_limiting_step": "None was confirmed. Making CH3* → CH2* + H* ten times faster both ways raises the growth a few cycles later from -1e-06 to 0.014, the most of 58 tried that pile up no residue, but that gain fades. Over the last 20 of 200 more cycles the mean growth is -3.3e-05 with that haste, and -6.7e-07 without. No other step was followed so long."}}, "r²SCAN+rVV10": {"outcomes": {"50 to 125 °C": "no growth of CuAl2, with solid AlF3 favoured", "150 °C": "no growth of CuAl2, with solid AlF3 favoured; the co-reactant by itself, from the clean face, goes on depositing its own metal", "175 to 275 °C": "no growth of CuAl2, with solid C favoured; the co-reactant by itself, from the clean face, goes on depositing its own metal", "300 °C": "no growth of CuAl2, with solid Al2O3 favoured; the co-reactant by itself, from the clean face, goes on depositing its own metal", "325 to 375 °C": "growth, off the film's composition, with solid Al2O3 favoured; the co-reactant by itself, from the clean face, goes on depositing its own metal", "400 to 475 °C": "the cycles deposit an excess of the co-reactant's metal, with solid C favoured; the co-reactant by itself, from the clean face, goes on depositing its own metal", "500 to 625 °C": "the cycles deposit an excess of the co-reactant's metal, with solid Al2O3 favoured; the co-reactant by itself, from the clean face, goes on depositing its own metal", "650 °C": "the cycles deposit an excess of the co-reactant's metal, off the film's composition, with solid Al2O3 favoured; the co-reactant by itself, from the clean face, goes on depositing its own metal"}, "°C": [100, 150, 200, 250, 300, 350, 400], "Cu in a cycle": [0, 0, 0.048, 0, 0.12, 0.26, 0], "Al in a cycle": [0, 0, 0.066, 0.0061, 7.6, 94], "Cu from the precursor alone, with no sink for its carbon": [0, 0, 0, 0, 0, 0, 0], "Cu from the precursor alone, if its residues can form solids, and its carbon graphite, with no barrier": [0, 0, 0, 0, 0, 0, 0], "atoms from Al(CH3)2Cl alone, in one dose after a long exposure of the clean face": [0, 0.28, 6.5, 82, 590, 3100, 12000], "still_changing_in_the_last_cycle": "175 to 200, 275 and 350 to 400 °C", "C left in broken ligands by its first dose": [9.2, 7.8, 7.2, 7.1, 7.0, 6.5, 6.1], "at_300_°C_where_the_cycles_give_no_growth": {"left_on_each_nm2": {"Al*": 13, "F*": 5.4, "O*": 2.9, "CCCHCC*": 1.4}, "most_limiting_step": "Al* + hfac* → Al(hfac)*, in the dose and purge of Cu(hfac)(vtms). Its barrier on the bare face is 0.98 eV. Made ten times faster both ways, it raises the growth a few cycles later from 0.12 to 0.55, the most of 26 tried that pile up no residue. Over the last 20 of 200 more cycles the mean growth is 0.47 with that haste, and 0.12 without."}}, "optB88-vdW": {"outcomes": {"50 to 100 °C": "no growth of CuAl2, with solid AlF3 favoured", "125 to 275 °C": "no growth of CuAl2, with solid C favoured", "300 to 350 °C": "no growth of CuAl2, with solid Al2O3 favoured", "375 to 475 °C": "no growth of CuAl2, with solid Al2O3 favoured; a dose converts or removes nearly all of the main solid within reach, so the amounts may depend on that assumed depth", "500 to 575 °C": "no growth of CuAl2, with solid Al2O3 favoured", "600 to 625 °C": "self-limited growth, off the film's composition, with solid Al2O3 favoured", "650 °C": "growth, off the film's composition, with solid Al2O3 favoured; the deposit rises steeply with a longer dose of Al(CH3)2Cl, to several layers"}, "°C": [100, 150, 200, 250, 300, 350, 400], "Cu in a cycle": [0, 0, -0.012, -0.0087, 0, 0.0076, 0.022], "Al in a cycle": [0, 0, -0.031, -0.08, 0, 0, 0.0081], "Cu from the precursor alone, with no sink for its carbon": [0, 0, 0, 0, 0, 0, 0], "Cu from the precursor alone, if its residues can form solids, and its carbon graphite, with no barrier": [0, 0, 0, 0, 0, 0, 0], "still_changing_in_the_last_cycle": "200 to 275 and 400 to 450 °C", "C left in broken ligands by its first dose": [7.4, 6.5, 6.2, 6.2, 6.2, 6.2, 6.1], "at_400_°C_where_the_cycles_give_no_growth": {"left_on_each_nm2": {"O*": 10, "Cu*": 6.5, "F*": 3.1, "Cl*": 0.29}, "most_limiting_step": "The face is still slowly filling with O, of which the doses remove less than they bring."}}, "RPBE": {"outcomes": {"50 °C": "no growth of CuAl2, with solid Al2O3 favoured", "75 to 250 °C": "no growth of CuAl2, with solid C favoured", "275 to 325 °C": "no growth of CuAl2, with solid Al2O3 favoured", "350 to 375 °C": "no growth of CuAl2, with solid Al2O3 favoured; the co-reactant by itself, from the clean face, goes on depositing its own metal", "400 to 425 °C": "no growth of CuAl2, with solid Al2O3 favoured", "450 to 550 °C": "no growth of CuAl2, with solid Al2O3 favoured; the co-reactant by itself, from the clean face, goes on depositing its own metal", "575 to 600 °C": "growth, with solid Al2O3 favoured; the deposit rises steeply with a longer dose of Al(CH3)2Cl, to several layers", "625 °C": "growth; the deposit rises steeply with a longer dose of Al(CH3)2Cl, to several layers", "650 °C": "the cycles deposit an excess of the co-reactant's metal, off the film's composition"}, "°C": [100, 150, 200, 250, 300, 350, 400], "Cu in a cycle": [0, 0, 0, 0, 0, 0.012, 0.029], "Al in a cycle": [0, 0, 0, 0.0069, 0, 0.023, 0.055], "Cu from the precursor alone, with no sink for its carbon": [0, 0, 0, 0, 0, 0, 0], "Cu from the precursor alone, if its residues can form solids, and its carbon graphite, with no barrier": [0, 0, 0, 0, 0, 0, 0], "atoms from Al(CH3)2Cl alone, in one dose after a long exposure of the clean face": [0, 0, 0, 0, 0.0077, 20, 0.028], "still_changing_in_the_last_cycle": "275 and 375 to 500 °C", "C left in broken ligands by its first dose": [2.0, 2.3, 1.6, 1.4, 1.4, 1.5, 1.5], "at_400_°C_where_the_cycles_give_no_growth": {"left_on_each_nm2": {"Al*": 11, "O*": 7.6, "F*": 1.7, "Cu*": 0.34}, "most_limiting_step": "The face is still slowly filling with O, of which the doses remove less than they bring."}}, "rev-vdW-DF2, if every adsorbate crowds every other": {"50 to 175 °C": "no growth of CuAl2, with solid AlF3 favoured", "200 to 450 °C": "no growth of CuAl2, with solid C favoured", "475 to 550 °C": "no growth of CuAl2, with solid Al2O3 favoured", "575 to 625 °C": "self-limited growth, off the film's composition, with solid Al2O3 favoured", "650 °C": "self-limited growth, off the film's composition"}, "rev-vdW-DF2, if a metal atom can join or leave the film with one halogen, as at a kink": {"50 to 125 °C": "no growth of CuAl2, with solid AlF3 favoured", "150 to 375 °C": "no growth of CuAl2, with solid C favoured", "400 to 550 °C": "no growth of CuAl2, with solid Al2O3 favoured", "575 to 650 °C": "growth, off the film's composition, with solid Al2O3 favoured; the deposit rises steeply with a longer dose of Al(CH3)2Cl, to several layers"}}, "one_simulated_cycle": {"about": "Cycle 100 of rev-vdW-DF2's simulation at 575 °C, on each nm². Only the largest amounts are given.", "doses": [{"dose": "Cu(hfac)(vtms)", "gases_given_off_less_taken_up": {"Cu(hfac)(vtms)(g)": -0.23, "vtms(g)": 0.23, "CO(g)": 0.14, "HF(g)": 0.14, "H2(g)": 0.044}, "left_after_its_purge": {"O*": 11, "Al*": 3.7, "Cu*": 2.2, "F*": 1.2, "C*": 0.22, "CCC*": 0.16}, "change_in_solids": {"CuAl(s)": 0.028}}, {"dose": "Al(CH3)2Cl", "gases_given_off_less_taken_up": {"Al(CH3)2Cl(g)": -210000, "Al(CH3)3(g)": 100000, "Al(CH3)Cl2(g)": 100000, "CH3(g)": 12000, "AlCl(g)": 5900, "AlCl3(g)": 69, "AlH(CH3)2(g)": 7.2}, "left_after_its_purge": {"O*": 11, "Al*": 3.8, "Cu*": 2.1, "F*": 0.73, "CCCCC*": 0.51, "CCC*": 0.29}, "change_in_solids": {"CuAl(s)": 0.15}}, {"dose": "H2", "gases_given_off_less_taken_up": {"H2(g)": -2.2, "C2H2(g)": 1.7, "HF(g)": 0.73, "CH3(g)": 0.039, "CH3CCH(g)": 0.025, "CO(g)": 0.0094}, "left_after_its_purge": {"O*": 11, "Al*": 3.8, "Cu*": 2.1}, "change_in_solids": {}}]}, "simulated_window_up_to_400_°C": {"rev-vdW-DF2": "none", "r²SCAN+rVV10": "none", "optB88-vdW": "none", "RPBE": "none", "agreement": "No functional has one.", "rev-vdW-DF2, if every adsorbate crowds every other": "none", "rev-vdW-DF2, if a metal atom can join or leave the film with one halogen, as at a kink": "none"}}